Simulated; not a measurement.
{"material": "amorphous Be₀.₅Hf₀.₅O₀.₉₁N₀.₃₉ on monolayer MoS₂", "family": "amorphous insulators on monolayer channels", "design": {"channel": "MoS2", "host": "Hf", "guest": "Be", "share": 0.5, "nitrogen": 0.3}, "what": "one periodic stack of amorphous Be₀.₅Hf₀.₅O₀.₉₁N₀.₃₉ and monolayer MoS₂, with two interfaces", "formula": "Be29Hf29Mo12H8N24O55S24", "method": "A stack is periodic, with one perfect trigonal prismatic sheet of 12 formula units between the two faces of a film of the insulator. The film was melted and quenched alone by the learned potential PET-MAD, with every mass set to 25 u, and four hydrogens on each face, which extra anions balance (two H₂O in an oxide). Restraints kept it within 21 Å, the anions apart, and each hydrogen on an anion near its face. That potential, with D3's dispersion, laid the sheet on the film and set the stack's height. Then r²SCAN+rVV10 relaxed its atoms for up to about eight steps at Γ, and r²SCAN at one other k-point lined up the sheet and the film's middle by the potentials at their atoms. The insulator's edges are medians over 6 cells of the glass alone, which PET-MAD quenched and r²SCAN relaxed. They are from PBE0 with 1/ε∞ of exact exchange, in one snapshot of PET-MAD's zero-point and 300 K vibrations. The sheet is cut from the 2H crystal, as r²SCAN+rVV10 relaxes that. Its edges are the free sheet's in HSE06, each moved as spin–orbit coupling moves r²SCAN's. The code is our DFT code, but for the crystal, the spin–orbit shifts and the glass's ε∞, which are VASP's.", "check_against_measurements": {"summary": "This method failed its check, against 20 barriers for holes by photoemission on MoS₂ and WS₂ of one or more layers. A change of insulator was 1.31 eV off (root mean square), where 0.5 was allowed and predicting no change gives 1.28. The values were 1.0 eV off, and the worst, one each of TiO₂ and ZnO, 2.5 eV. Three changes of channel on silica were 0.95 eV off, against 0.57. Six conduction edges by internal photoemission were from 0.4 eV too low to 1.4 eV too high. These figures are from before hydrogen was tethered to the anions in the melt. The channel's gap, which the barrier for electrons subtracts, is unchecked, as are the density, the permittivity and the bonds.", "properties": {}}, "caveats": ["The barriers rest on the dipoles of the film's faces, which the potential and the assumed amount of hydrogen set, and the standard errors leave that out. The potential feels no long-range field, and nothing keeps a film unpolarised. So a stack's barriers are for the film's middle, between faces whose own can differ by 2 eV. An insulator that is grown on a sheet may meet it quite differently, and its screening of the sheet's gap isn't included.", "A stack has a gap if r²SCAN gives it over 0.3 eV at its one k-point. The others are averaged in, and the mean is unsound if they are the majority.", "By our own rule, a cell is partly crystallised if its cations' strongest Bragg peak is over half a perfect crystal's. Glassy ones have 0.15 to 0.4 of it, and some lie between.", "The hybrid's gaps of these glasses can miss those of real films by about 2 eV either way. Silica's is 9.9 eV against a measured 8.9 (Afanas'ev and Stesmans, 2000).", "The quick quench leaves defects in some films, such as molecules of water, or silicon with under four anions."], "against_photoemission": "This very pair wasn't compared. In the check's Hf₀.₆₄Al₀.₃₆O₁.₈₂ on multilayer MoS₂, the barrier for holes is 0.34 eV below one group's measured value. In the check's HfO₂ on multilayer MoS₂, the barrier for holes is 0.19 eV above the median of 2 series of measurements (whose values span 0.2 eV). Nitrogen moves the valence edge, and this design may miss by another amount.", "this_stack": {"electron_barrier_ev": 2.915, "hole_barrier_ev": -0.229, "r2scan_gap_at_one_k_point_ev": 0.749}, "mean_of_all_stacks": {"electron_barrier_ev": 2.311, "hole_barrier_ev": 0.383, "percent_with_a_gap": 100.0}, "partly_crystallised": false, "strongest_bragg_peak_of_the_cations": 0.145, "closest_pair_across_without_hydrogen": {"atoms": "S–O", "angstrom": 2.85}, "hydrogens_on_no_anion": 0, "oxygens_with_two_or_more_hydrogens": 0, "quench_ps": 15.6, "structure_from_learned_potential": {"lattice_angstrom": [[11.0, 0.0, 0.0], [-5.5, 9.526, 0.0], [0.0, 0.0, 24.527]], "sites_fractional": [["Mo", 0.2116, 0.6749, 0.0495], ["S", 0.8771, 0.3441, 0.9851], ["S", 0.8763, 0.3421, 0.1118], ["Mo", 0.3776, 0.0089, 0.0488], ["S", 0.0448, 0.6765, 0.9871], ["S", 0.0436, 0.676, 0.1124], ["Mo", 0.2116, 0.1766, 0.0489], ["S", 0.8767, 0.8413, 0.9852], ["S", 0.8754, 0.8423, 0.112], ["Mo", 0.3771, 0.5082, 0.049], ["S", 0.0466, 0.1766, 0.9856], ["S", 0.0438, 0.1757, 0.1118], ["Mo", 0.5446, 0.8411, 0.0479], ["S", 0.2112, 0.509, 0.9856], ["S", 0.2102, 0.508, 0.1126], ["Mo", 0.5433, 0.3423, 0.0489], ["S", 0.2104, 0.0089, 0.9856], ["S", 0.2112, 0.0102, 0.1117], ["Mo", 0.7097, 0.675, 0.0486], ["S", 0.3775, 0.3426, 0.9856], ["S", 0.3772, 0.3425, 0.1124], ["Mo", 0.8781, 0.0089, 0.0482], ["S", 0.5431, 0.6735, 0.9852], ["S", 0.544, 0.676, 0.1121], ["Mo", 0.7096, 0.1763, 0.048], ["S", 0.3765, 0.8415, 0.9854], ["S", 0.3809, 0.8429, 0.1114], ["Mo", 0.8755, 0.5089, 0.0491], ["S", 0.5423, 0.1757, 0.9852], ["S", 0.544, 0.1756, 0.1123], ["Mo", 0.043, 0.8431, 0.0492], ["S", 0.7098, 0.5089, 0.9853], ["S", 0.7097, 0.5094, 0.1123], ["Mo", 0.0442, 0.3425, 0.0486], ["S", 0.7104, 0.009, 0.985], ["S", 0.7119, 0.0106, 0.1105], ["Hf", 0.0545, 0.1219, 0.735], ["Be", 0.5501, 0.9823, 0.7081], ["Be", 0.7275, 0.0356, 0.2721], ["O", 0.1345, 0.2695, 0.4619], ["Hf", 0.8398, 0.4092, 0.3743], ["Be", 0.3067, 0.2716, 0.3234], ["N", 0.6861, 0.3339, 0.5117], ["O", 0.7767, 0.5446, 0.6081], ["O", 0.6848, 0.5473, 0.8396], ["N", 0.8885, 0.4198, 0.6738], ["O", 0.9609, 0.739, 0.6823], ["Hf", 0.834, 0.1031, 0.3757], ["N", 0.3851, 0.3046, 0.4343], ["Be", 0.3067, 0.7434, 0.7123], ["O", 0.71, 0.6042, 0.2542], ["N", 0.2489, 0.8016, 0.663], ["N", 0.8829, 0.9252, 0.7094], ["O", 0.051, 0.8227, 0.5782], ["Hf", 0.3228, 0.3606, 0.5078], ["Hf", 0.8889, 0.8775, 0.4733], ["N", 0.4905, 0.0636, 0.4806], ["O", 0.4846, 0.5799, 0.3824], ["Hf", 0.1984, 0.0454, 0.5626], ["N", 0.7002, 0.802, 0.618], ["Be", 0.7367, 0.6463, 0.7878], ["O", 0.2552, 0.8527, 0.2123], ["Hf", 0.0372, 0.4222, 0.7305], ["O", 0.9296, 0.8113, 0.3242], ["Be", 0.3933, 0.4165, 0.3844], ["O", 0.0013, 0.2388, 0.6771], ["O", 0.9262, 0.0007, 0.5614], ["Hf", 0.2193, 0.3858, 0.6387], ["O", 0.7778, 0.7323, 0.4121], ["Hf", 0.1734, 0.1315, 0.4143], ["Be", 0.7553, 0.9273, 0.5679], ["Be", 0.4018, 0.9571, 0.4327], ["O", 0.4741, 0.8182, 0.7185], ["O", 0.9007, 0.7347, 0.7842], ["O", 0.1806, 0.6492, 0.7563], ["O", 0.063, 0.9202, 0.2283], ["Be", 0.2888, 0.6949, 0.4294], ["O", 0.6946, 0.473, 0.4147], ["Hf", 0.5324, 0.1524, 0.5611], ["N", 0.9512, 0.2726, 0.5688], ["N", 0.6737, 0.0629, 0.5669], ["N", 0.9438, 0.3039, 0.3555], ["N", 0.9718, 0.445, 0.4507], ["O", 0.8884, 0.1766, 0.8811], ["O", 0.0405, 0.5923, 0.5632], ["Hf", 0.8695, 0.344, 0.8434], ["Be", 0.8049, 0.4359, 0.7271], ["Hf", 0.124, 0.4175, 0.4025], ["N", 0.1152, 0.986, 0.4807], ["Be", 0.8268, 0.832, 0.3631], ["O", 0.6794, 0.302, 0.8449], ["Hf", 0.5454, 0.2614, 0.4432], ["Hf", 0.8158, 0.2049, 0.6353], ["O", 0.6828, 0.7702, 0.3259], ["O", 0.4433, 0.8369, 0.4238], ["O", 0.6479, 0.2545, 0.6304], ["N", 0.3475, 0.0083, 0.5957], ["N", 0.8803, 0.6861, 0.4947], ["Hf", 0.0446, 0.6784, 0.8029], ["Hf", 0.6624, 0.8169, 0.6997], ["N", 0.187, 0.6175, 0.3779], ["Hf", 0.7158, 0.5261, 0.5335], ["O", 0.634, 0.6438, 0.7439], ["Be", 0.2362, 0.7183, 0.3264], ["Hf", 0.5094, 0.7665, 0.3544], ["Hf", 0.8488, 0.2823, 0.5021], ["Hf", 0.921, 0.8623, 0.6314], ["Hf", 0.0479, 0.6404, 0.6416], ["O", 0.1763, 0.2292, 0.5709], ["O", 0.6201, 0.9294, 0.2276], ["Be", 0.9832, 0.1685, 0.8352], ["Be", 0.3424, 0.8591, 0.6058], ["O", 0.1617, 0.5229, 0.6605], ["Hf", 0.6413, 0.5579, 0.339], ["Hf", 0.4255, 0.9152, 0.2515], ["Be", 0.0135, 0.1705, 0.5617], ["O", 0.0512, 0.0815, 0.8196], ["O", 0.6456, 0.2237, 0.3803], ["O", 0.7016, 0.8494, 0.5084], ["Be", 0.2796, 0.9905, 0.3388], ["O", 0.0082, 0.5545, 0.8728], ["O", 0.4649, 0.3809, 0.3259], ["N", 0.9818, 0.2699, 0.7885], ["O", 0.7629, 0.4637, 0.3106], ["Be", 0.5975, 0.3788, 0.8276], ["O", 0.9891, 0.6565, 0.2643], ["Be", 0.8338, 0.6305, 0.429], ["Be", 0.1826, 0.894, 0.4544], ["O", 0.4854, 0.0751, 0.7119], ["Be", 0.0127, 0.7261, 0.3275], ["Be", 0.8333, 0.5722, 0.2645], ["Hf", 0.2829, 0.0107, 0.6842], ["Be", 0.0293, 0.7167, 0.5265], ["O", 0.2394, 0.316, 0.7167], ["Hf", 0.4666, 0.414, 0.7202], ["N", 0.4328, 0.5315, 0.6542], ["Hf", 0.4982, 0.6481, 0.5872], ["N", 0.9074, 0.4781, 0.7777], ["O", 0.6404, 0.9904, 0.3401], ["N", 0.2121, 0.1045, 0.3296], ["O", 0.2342, 0.3388, 0.3597], ["Be", 0.9698, 0.8416, 0.734], ["O", 0.9555, 0.6371, 0.3867], ["Be", 0.5892, 0.1174, 0.3293], ["N", 0.1429, 0.9758, 0.7479], ["O", 0.7005, 0.0314, 0.687], ["Be", 0.7407, 0.4198, 0.647], ["O", 0.6775, 0.154, 0.2708], ["O", 0.1335, 0.876, 0.8502], ["N", 0.4076, 0.7803, 0.5612], ["Hf", 0.2197, 0.6233, 0.5278], ["Be", 0.5485, 0.2289, 0.6863], ["Be", 0.1191, 0.8016, 0.246], ["O", 0.532, 0.5301, 0.5306], ["O", 0.8767, 0.0605, 0.2881], ["O", 0.6579, 0.4003, 0.7076], ["O", 0.2837, 0.4898, 0.5624], ["Be", 0.1197, 0.9874, 0.812], ["O", 0.4725, 0.3501, 0.7928], ["O", 0.1796, 0.8281, 0.3169], ["Hf", 0.5745, 0.9367, 0.5033], ["N", 0.9427, 0.0016, 0.3948], ["O", 0.3932, 0.2306, 0.5372], ["O", 0.1221, 0.0356, 0.6426], ["O", 0.2869, 0.5629, 0.4628], ["O", 0.774, 0.106, 0.4549], ["Hf", 0.0196, 0.0001, 0.295], ["N", 0.1718, 0.7466, 0.4738], ["O", 0.4088, 0.2339, 0.676], ["N", 0.3794, 0.7472, 0.2955], ["Be", 0.0674, 0.6214, 0.4246], ["O", 0.2876, 0.9832, 0.4062], ["O", 0.4312, 0.0419, 0.312], ["H", 0.1198, 0.9697, 0.197], ["H", 0.7351, 0.6975, 0.2431], ["H", 0.7165, 0.2414, 0.2518], ["H", 0.6156, 0.8419, 0.2195], ["H", 0.8528, 0.1224, 0.914], ["H", 0.1433, 0.89, 0.8891], ["H", 0.7507, 0.5745, 0.8691], ["H", 0.0352, 0.5888, 0.9101]]}, "structure_after_r2scan": {"lattice_angstrom": [[11.0, 0.0, 0.0], [-5.5, 9.526, 0.0], [0.0, 0.0, 24.527]], "sites_fractional": [["Mo", 0.2566, 0.7027, 0.0551], ["S", 0.9229, 0.3697, 0.991], ["S", 0.9229, 0.3696, 0.1183], ["Mo", 0.4234, 0.0357, 0.0547], ["S", 0.091, 0.7031, 0.9911], ["S", 0.0887, 0.7021, 0.1182], ["Mo", 0.257, 0.2032, 0.0542], ["S", 0.9233, 0.8691, 0.9902], ["S", 0.9217, 0.8685, 0.1175], ["Mo", 0.4231, 0.5358, 0.0545], ["S", 0.0912, 0.2037, 0.9907], ["S", 0.0901, 0.2024, 0.1182], ["Mo", 0.5901, 0.8688, 0.0544], ["S", 0.2564, 0.5362, 0.991], ["S", 0.2564, 0.5357, 0.1186], ["Mo", 0.5896, 0.369, 0.0543], ["S", 0.257, 0.036, 0.9908], ["S", 0.2564, 0.0364, 0.1177], ["Mo", 0.7562, 0.7022, 0.0539], ["S", 0.4236, 0.3697, 0.9905], ["S", 0.4234, 0.3693, 0.1182], ["Mo", 0.9242, 0.0363, 0.054], ["S", 0.5892, 0.7019, 0.9906], ["S", 0.5902, 0.7024, 0.1182], ["Mo", 0.7563, 0.2029, 0.0544], ["S", 0.4229, 0.8689, 0.991], ["S", 0.4249, 0.8694, 0.1181], ["Mo", 0.9229, 0.5361, 0.0542], ["S", 0.5892, 0.202, 0.9908], ["S", 0.5901, 0.2029, 0.1184], ["Mo", 0.0895, 0.8692, 0.0545], ["S", 0.7561, 0.5354, 0.9903], ["S", 0.7566, 0.536, 0.1179], ["Mo", 0.0899, 0.3694, 0.0546], ["S", 0.7559, 0.0352, 0.9914], ["S", 0.7581, 0.0367, 0.1177], ["Hf", 0.0379, 0.1152, 0.7336], ["Be", 0.536, 0.975, 0.7058], ["Be", 0.7163, 0.0256, 0.2703], ["O", 0.1256, 0.2621, 0.4607], ["Hf", 0.8304, 0.4021, 0.3713], ["Be", 0.2967, 0.264, 0.3212], ["N", 0.6743, 0.3286, 0.5095], ["O", 0.7683, 0.54, 0.6072], ["O", 0.6701, 0.54, 0.8389], ["N", 0.8747, 0.4129, 0.6724], ["O", 0.9474, 0.7316, 0.6826], ["Hf", 0.8223, 0.0957, 0.3732], ["N", 0.377, 0.2992, 0.4332], ["Be", 0.2929, 0.7345, 0.7093], ["O", 0.6975, 0.5988, 0.251], ["N", 0.2335, 0.7939, 0.6611], ["N", 0.8676, 0.9179, 0.7081], ["O", 0.0368, 0.8126, 0.5778], ["Hf", 0.3127, 0.3525, 0.5069], ["Hf", 0.8774, 0.8696, 0.4711], ["N", 0.4832, 0.0584, 0.4784], ["O", 0.4729, 0.5711, 0.3811], ["Hf", 0.1845, 0.0369, 0.562], ["N", 0.6886, 0.7943, 0.6166], ["Be", 0.7199, 0.639, 0.7868], ["O", 0.2515, 0.8505, 0.2107], ["Hf", 0.0257, 0.4178, 0.7277], ["O", 0.9134, 0.7992, 0.3202], ["Be", 0.3833, 0.4077, 0.3825], ["O", 0.9879, 0.2309, 0.675], ["O", 0.915, 0.9937, 0.5604], ["Hf", 0.2036, 0.3771, 0.6366], ["O", 0.7671, 0.7245, 0.4096], ["Hf", 0.1663, 0.1249, 0.4129], ["Be", 0.7454, 0.9194, 0.5658], ["Be", 0.3924, 0.9521, 0.4309], ["O", 0.4596, 0.8115, 0.7165], ["O", 0.8829, 0.7282, 0.7839], ["O", 0.1677, 0.6425, 0.7537], ["O", 0.0654, 0.9226, 0.2296], ["Be", 0.2749, 0.6896, 0.4293], ["O", 0.6853, 0.466, 0.4117], ["Hf", 0.5182, 0.1456, 0.5594], ["N", 0.9413, 0.2675, 0.5674], ["N", 0.6633, 0.0593, 0.5644], ["N", 0.934, 0.2969, 0.3536], ["N", 0.9576, 0.4363, 0.4484], ["O", 0.9037, 0.1969, 0.8842], ["O", 0.0275, 0.5849, 0.561], ["Hf", 0.8587, 0.342, 0.8397], ["Be", 0.7913, 0.4304, 0.7255], ["Hf", 0.1139, 0.4097, 0.4014], ["N", 0.1017, 0.977, 0.4792], ["Be", 0.814, 0.8228, 0.3604], ["O", 0.6679, 0.297, 0.8453], ["Hf", 0.5374, 0.2559, 0.4406], ["Hf", 0.8022, 0.1981, 0.6335], ["O", 0.6691, 0.7633, 0.3244], ["O", 0.4313, 0.8299, 0.4228], ["O", 0.6337, 0.2483, 0.6285], ["N", 0.3338, 0.0007, 0.5943], ["N", 0.8692, 0.6794, 0.4926], ["Hf", 0.0333, 0.6784, 0.7987], ["Hf", 0.6476, 0.8094, 0.698], ["N", 0.1771, 0.6099, 0.3766], ["Hf", 0.7061, 0.5203, 0.5325], ["O", 0.6176, 0.6365, 0.7433], ["Be", 0.2239, 0.7098, 0.325], ["Hf", 0.4945, 0.7559, 0.3543], ["Hf", 0.8361, 0.2723, 0.5001], ["Hf", 0.9078, 0.8536, 0.6304], ["Hf", 0.0318, 0.6339, 0.6393], ["O", 0.1641, 0.2214, 0.5701], ["O", 0.6117, 0.9113, 0.227], ["Be", 0.9775, 0.171, 0.8339], ["Be", 0.3297, 0.8519, 0.6047], ["O", 0.1475, 0.5162, 0.6576], ["Hf", 0.6312, 0.5513, 0.3376], ["Hf", 0.4214, 0.9096, 0.2511], ["Be", 0.0024, 0.1633, 0.56], ["O", 0.0397, 0.0788, 0.8192], ["O", 0.6371, 0.2168, 0.3771], ["O", 0.6907, 0.843, 0.5067], ["Be", 0.2685, 0.9824, 0.3374], ["O", 0.9986, 0.5536, 0.8702], ["O", 0.455, 0.3737, 0.3242], ["N", 0.9637, 0.2614, 0.7853], ["O", 0.7538, 0.4588, 0.3073], ["Be", 0.584, 0.3719, 0.8266], ["O", 0.9797, 0.6517, 0.26], ["Be", 0.823, 0.6227, 0.4268], ["Be", 0.1706, 0.8853, 0.453], ["O", 0.472, 0.0684, 0.7099], ["Be", 0.9999, 0.7181, 0.3253], ["Be", 0.823, 0.5694, 0.2619], ["Hf", 0.2675, 0.0021, 0.6837], ["Be", 0.0183, 0.7084, 0.5247], ["O", 0.2247, 0.3115, 0.716], ["Hf", 0.4513, 0.4065, 0.7194], ["N", 0.4192, 0.5242, 0.653], ["Hf", 0.486, 0.6399, 0.5861], ["N", 0.8963, 0.4764, 0.776], ["O", 0.6273, 0.9819, 0.3375], ["N", 0.204, 0.0967, 0.328], ["O", 0.2237, 0.3296, 0.3582], ["Be", 0.9531, 0.8344, 0.7334], ["O", 0.945, 0.6301, 0.3843], ["Be", 0.5777, 0.1072, 0.3279], ["N", 0.1261, 0.9638, 0.748], ["O", 0.6866, 0.0244, 0.6849], ["Be", 0.7281, 0.4122, 0.6459], ["O", 0.6591, 0.1393, 0.2658], ["O", 0.1173, 0.8694, 0.8503], ["N", 0.395, 0.7731, 0.5603], ["Hf", 0.2078, 0.6144, 0.5273], ["Be", 0.5331, 0.2219, 0.684], ["Be", 0.1131, 0.7986, 0.2459], ["O", 0.5216, 0.5209, 0.5301], ["O", 0.8665, 0.0568, 0.2849], ["O", 0.6431, 0.3925, 0.7062], ["O", 0.2734, 0.4825, 0.5612], ["Be", 0.1047, 0.9817, 0.8118], ["O", 0.458, 0.3418, 0.7924], ["O", 0.1674, 0.8193, 0.3153], ["Hf", 0.5593, 0.9267, 0.5026], ["N", 0.9349, 0.9946, 0.3895], ["O", 0.3784, 0.2202, 0.5355], ["O", 0.1082, 0.0276, 0.6423], ["O", 0.2733, 0.5559, 0.4619], ["O", 0.7676, 0.098, 0.4524], ["Hf", 0.0072, 0.9951, 0.2972], ["N", 0.1615, 0.7387, 0.4722], ["O", 0.3935, 0.2268, 0.6747], ["N", 0.3682, 0.7393, 0.294], ["Be", 0.0548, 0.6127, 0.423], ["O", 0.2768, 0.978, 0.4053], ["O", 0.4196, 0.0327, 0.3113], ["H", 0.1455, 0.9869, 0.2081], ["H", 0.7238, 0.6937, 0.2415], ["H", 0.7013, 0.2303, 0.2492], ["H", 0.6039, 0.8204, 0.23], ["H", 0.8598, 0.1344, 0.9146], ["H", 0.113, 0.8751, 0.8893], ["H", 0.7445, 0.5672, 0.8651], ["H", 0.0377, 0.5884, 0.906]]}, "definitions": "The barrier for holes is the channel's valence edge less the insulator's, and that for electrons is the insulator's conduction edge less the channel's. By our own rule, the glass's valence edge passes over one filled level for every 20 anions, which in oxides usually puts it 0.2 to 0.7 eV under the highest, and with nitrogen can put it further. Its conduction edge passes over up to as many empty levels that are spread over fewer than ten atoms.", "run_times": ["r²SCAN and HSE06 on the channel in our DFT code, 2 runs (3 to 12 atoms): 8 to 30 s each on 16 vCPUs (AMD EPYC, Intel Xeon).", "melt, quench and vibrations of the glass with PET-MAD, 6 runs (120 atoms): 2,384 to 2,789 s each on 4 vCPUs (AMD EPYC).", "r²SCAN relaxation of the glass in our DFT code, 6 runs (120 atoms): 161 to 2,088 s each on 16 vCPUs (AMD EPYC, Intel Xeon).", "levels of the glass in our DFT code, once with HSE06 and twice with dielectric-dependent PBE0, 6 runs (120 atoms): 482 to 999 s each on 16 vCPUs (AMD EPYC, Intel Xeon).", "melt and quench of the film with PET-MAD, 16 runs (145 atoms): 2,393 to 2,933 s each on 4 vCPUs (AMD EPYC).", "relaxation of the sheet on the film with PET-MAD and D3, 16 runs (181 atoms): 491 to 1,113 s each on 4 vCPUs (AMD EPYC).", "r²SCAN+rVV10 relaxation of the stack in our DFT code, 16 runs (181 atoms): 78 to 226 s each on 16 vCPUs (AMD EPYC, Intel Xeon)."]}